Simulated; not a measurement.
{"formula": "SrCa2Se3", "space_group": "P-3m1", "property": "phonon spectrum", "method": {"name": "harmonic phonons by finite displacements in r²SCAN+rVV10", "program": "The DFT code for the forces and phonopy 4.13 for the interpolation, with our own scripts for the force constants and sums", "known_error": "In our tests of r²SCAN on insulators without moments, the highest optical frequency at Γ, without any longitudinal shift, was typically 1.3% from the measured one (91 crystals) and the entropy at 298 K 1.2% (62), with nine in ten within about 6 and 4%, but one soft polar mode was 30% too low."}, "notes": ["The force constants are from frozen waves at 4 distinct wavevectors, on a superlattice that is at least 8 Å across.", "The LO–TO splitting is from Born charges and ε∞ found by perturbation theory with r²SCAN.", "The optical frequencies at Γ are without the shift of the longitudinal modes.", "On a superlattice under 10 Å across the displacements may be off by 5% or more, since it has few of the long waves on which they rest.", "The sums over the modes are given whether or not the crystal survives to each temperature, and leave out anharmonicity and thermal expansion.", "An instability between the calculated wavevectors could be missed, as could a weak one to a uniform strain.", "The Debye temperature is that of a Debye spectrum with the same mean frequency, and can lie far from the usual one, which rests on the sound waves.", "The dispersion's lines are in the reciprocal axes of the conventional cell, and run from Γ up to the wave that doubles the primitive cell. A point with * is interpolated, which is least sure for the lowest branches, and can make a real mode imaginary. At ζ = 0 the longitudinal modes have their shift for that direction. On a superlattice under 10 Å across, a low mode with * can be off by half or more, as one was in our test of HfVGe.", "The remaining notes are on the crystal's structure and ground state.", "The gap in r²SCAN+rVV10 is typically 20 to 30% too narrow, by our tests."], "values": {"has_imaginary_modes": false, "highest_frequency_cm-1": 259, "optical_frequencies_at_gamma_cm-1": [89, 89, 98, 98, 126, 136, 139, 139, 165, 166, 166, 176, 176, 224, 256], "highest_longitudinal_frequency_at_gamma_cm-1": 259, "frequencies_at_zone_boundary_cm-1": {"A": [47, 47, 53, 53, 68, 76, 122, 122, 129, 129, 159, 167, 167, 176, 176, 202, 256, 258], "M": [77, 78, 102, 110, 111, 122, 129, 130, 139, 140, 158, 164, 166, 170, 179, 187, 203, 233], "L": [79, 91, 95, 107, 115, 122, 122, 133, 134, 142, 158, 166, 167, 174, 178, 185, 197, 239]}, "dispersion_cm-1": {"(ζ, 0, 0)": {"ζ = 0": [0, 0, 0, 89, 89, 98, 98, 126, 136, 139, 141, 165, 166, 166, 176, 224, 251, 256], "ζ = 1/8*": [36, 36, 54, 85, 86, 100, 107, 132, 134, 139, 142, 163, 166, 176, 178, 216, 243, 251], "ζ = 1/4*": [65, 68, 83, 89, 94, 103, 119, 127, 140, 144, 152, 159, 166, 180, 185, 200, 218, 243], "ζ = 3/8*": [76, 81, 93, 100, 105, 117, 130, 134, 136, 145, 151, 165, 166, 175, 180, 192, 203, 236], "ζ = 1/2": [77, 78, 102, 110, 111, 122, 129, 130, 139, 140, 158, 164, 166, 170, 179, 187, 203, 233]}, "(ζ, ζ, 0)": {"ζ = 0": [0, 0, 0, 89, 89, 98, 98, 126, 136, 139, 141, 165, 166, 166, 176, 224, 251, 256], "ζ = 1/6*": [68, 82, 88, 91, 104, 111, 113, 128, 134, 145, 155, 156, 173, 178, 184, 203, 209, 237], "ζ = 1/4*": [85, 95, 97, 111, 117, 119, 123, 127, 135, 143, 151, 161, 172, 182, 186, 187, 203, 218], "ζ = 1/3*": [88, 104, 104, 110, 110, 114, 139, 139, 139, 143, 150, 150, 175, 175, 187, 198, 198, 203], "ζ = 1/2": [77, 78, 102, 110, 111, 122, 129, 130, 139, 140, 158, 164, 166, 170, 179, 187, 203, 233]}, "(0, 0, ζ)": {"ζ = 0": [0, 0, 0, 89, 89, 98, 98, 128, 136, 139, 139, 166, 166, 176, 176, 205, 256, 259], "ζ = 1/8*": [13, 13, 18, 83, 83, 104, 104, 118, 138, 138, 143, 167, 167, 176, 176, 205, 256, 259], "ζ = 1/4*": [25, 25, 37, 73, 73, 104, 111, 111, 135, 135, 151, 167, 167, 176, 176, 204, 256, 259], "ζ = 3/8*": [38, 38, 54, 62, 62, 89, 118, 118, 132, 132, 157, 167, 167, 176, 176, 203, 256, 258], "ζ = 1/2": [47, 47, 53, 53, 68, 76, 122, 122, 129, 129, 159, 167, 167, 176, 176, 202, 256, 258]}}, "density_of_states": {"bin_width_cm-1": 20, "percent_of_modes": [0, 1, 2, 6, 11, 15, 15, 13, 15, 11, 5, 4, 2]}, "mean_frequency_cm-1": 143, "mean_frequency_by_element_cm-1": {"Sr": 124, "Ca": 175, "Se": 128}, "debye_temperature_of_the_mean_frequency_K": 274, "widest_gap_cm-1": 0, "zero_point_energy_meV_per_atom": 26.5, "vibrational_free_energy_meV_per_atom": {"50 K": 26, "100 K": 22, "200 K": 1, "298 K": -32, "600 K": -175, "1000 K": -424}, "vibrational_entropy_J_per_K_mol_atoms": {"50 K": 3.6, "100 K": 12.7, "200 K": 26.9, "298 K": 36.3, "600 K": 53.3, "1000 K": 66.0}, "isochoric_heat_capacity_J_per_K_mol_atoms": {"50 K": 8.3, "100 K": 17.6, "200 K": 22.7, "298 K": 23.9, "600 K": 24.7, "1000 K": 24.8}, "isochoric_specific_heat_at_298_K_J_per_g_K": 0.354, "mean_on_site_force_constant_N_per_m": {"Sr": 88, "Ca": 77, "Se": 82}, "rms_displacement_along_one_axis_at_298_K_Å": {"Sr": 0.091, "Ca": 0.095, "Se": 0.091}, "rms_displacement_along_one_axis_at_0_K_Å": {"Sr": 0.042, "Ca": 0.052, "Se": 0.043}, "rms_displacement_by_axis_at_298_K_Å": {"Sr": {"c": 0.094, "perpendicular to c": 0.09}, "Ca": {"c": 0.095, "perpendicular to c": 0.095}, "Se": {"c": 0.091, "perpendicular to c": 0.091}}}, "structure": {"cell": {"a": 4.255, "c": 10.437}, "sites": [["Sr", "1a", 0, 0, 0], ["Ca", "2d", "1/3", "2/3", 0.3388], ["Se", "1b", 0, 0, 0.5], ["Se", "2d", "1/3", "2/3", 0.8217]], "relaxed_in": "r²SCAN+rVV10", "starting_structure": "a calculated one from the Open Quantum Materials Database"}, "ground_state": {"method": "r²SCAN+rVV10", "program": "dft", "energy_above_hull_meV_per_atom": 9, "magnetic_order": "none"}, "notes_on_the_results": {"notes": ["The zone's boundary is listed only where a wave doubles the cell. The softest mode there has 50% of its kinetic energy on Se and 42% on Sr, and moves the atoms mostly perpendicular to c. Sr moves furthest.", "The spectrum has no gap wider than 6 cm⁻¹."]}, "run_times": {"this_property": ["r²SCAN+rVV10 single point, 9 runs (6 atoms, 192 k-points): 10 to 26 s each on 4 vCPUs (AMD EPYC), summing to 3.5 min.", "r²SCAN+rVV10 single point, 17 runs (12 atoms, 96 k-points): 13 to 18 s each on 16 vCPUs (AMD EPYC), summing to 4.1 min.", "r²SCAN DFPT permittivity and Born charges with their ground state (6 atoms, 81 k-points, further k-points of its own for the field's response): 33 s on 4 vCPUs (AMD EPYC).", "phonopy, phonon spectrum and thermal properties from given force constants (6 atoms): 2 s on 4 vCPUs (Intel Xeon).", "phonopy, phonon density of states from given force constants (6 atoms): 1 s on 4 vCPUs (Intel Xeon).", "phonopy, phonon dispersion from given force constants (6 atoms): 1 s on 4 vCPUs (Intel Xeon).", "Together these used 82 vCPU-minutes."]}}